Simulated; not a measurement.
{"formula": "Ge", "space_group": "Fd-3m", "property": "the optical frequencies, with the atoms that move in each", "method": {"name": "lattice dynamics at Γ, starting from the crystal as relaxed in PBE+D3", "program": "our DFT code", "run_in": "PBE+D3", "as_run": ["Our DFT code calculated the vibrations at Γ by perturbation theory in PBE+D3, for the relaxed crystal."], "in_general": "The harmonic frequencies at the zone centre of the primitive cell are calculated in the ground state's own method and magnetic order, for a metal or an insulator. They leave out the longitudinal shift, anharmonicity and the rest of the zone, so they can't show that a crystal is stable. Against 15 or more crystals' measurements, r²SCAN's and HSE06's highest frequency was typically 2 or 3% off, more if soft. Our DFT code gives the force constants, or VASP the forces on displaced atoms, from which our own scripts take them. The scripts impose the crystal's symmetry and the acoustic sum rule, and find the modes."}, "notes": ["Our DFT code calculated the vibrations at Γ by perturbation theory in PBE+D3, for the relaxed crystal."], "values": {"lowest_optical_vibration_at_Γ_in_cm⁻¹": 285, "highest_vibration_at_Γ_without_the_longitudinal_shift_in_cm⁻¹": 285}, "structure": {"origin_choice": 2, "cell": {"a": 5.7}, "sites": [["Ge", "8a", 0.125, 0.125, 0.125]], "relaxed_in": "PBE+D3", "starting_structure": "a measured one from the Crystallography Open Database"}, "notes_on_the_results": {"notes": ["Optical vibrations at Γ in cm⁻¹: 285 (×3).", "The root mean square of all the frequencies at Γ, with the three acoustic ones as zero, is 202 cm⁻¹."]}, "run_times": {"this_calculation": ["Our DFT code, PBE+D3 DFPT Γ-point phonons with their ground state (2 atoms, 16×16×16 k-mesh): 18 s on 4 vCPUs (Intel Xeon)."]}}